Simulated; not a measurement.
{"formula": "Co2Ta11Se8", "space_group": "Pnnm", "property": "magnetic ground state among collinear orders", "method": {"name": "r²SCAN", "program": "dft", "known_error": "On metals of V to Ni other than oxides and halides in our tests, it told rightly whether a magnet has a net moment or is an antiferromagnet in 82 of 96, made strong magnets' net moments 14% too large on average, and gave moments to 13 of 22 that have no magnetic order. Its competing phases and elements may have used any of our builds. Put on one zero, their energies agreed within 0.13 meV per atom in nine of ten, but about one magnetic run in fifty ended in another state."}, "notes": ["The moments are spins alone, and a site's is that within a sphere whose radius is about 0.4 of its atom's shortest bond.", "A label such as Ta1 counts that element's sites, in the structure's order.", "The values with spin–orbit coupling rest on a further run, with no atom moved and the spins started along c. All the others leave it out.", "Plain r²SCAN's moments in the antiferromagnetic metals that we tested were about right where the measured ones are large, but 1 to 2 μB too high where those are about 2 μB or less. Plain r²SCAN also gives moments, small or large, to many metals that have no magnetic order."], "caution": "Some of these results are doubtful; see the notes after them.", "structure": {"cell": {"a": 12.085, "b": 19.649, "c": 3.419}, "sites": [["Co", "4g", 0.0927, 0.1275, 0], ["Ta", "2a", 0, 0, 0], ["Ta", "4g", 0.0518, 0.7572, 0], ["Ta", "4g", 0.3217, 0.5522, 0], ["Ta", "4g", 0.3252, 0.1458, 0], ["Ta", "4g", 0.3463, 0.7124, 0], ["Ta", "4g", 0.4371, 0.3842, 0], ["Se", "4g", 0.1113, 0.5539, 0], ["Se", "4g", 0.205, 0.9441, 0], ["Se", "4g", 0.2847, 0.2841, 0], ["Se", "4g", 0.4598, 0.8256, 0]], "relaxed_in": "r²SCAN", "starting_structure": "a calculated one from the Materials Project"}, "values": {"magnetic_order": "antiferromagnetic", "kind_of_order_is_decided_in_this_method": true, "net_moment_μB_per_formula_unit": 0.0, "site_moments_μB": {"Co": [1.28, -1.28], "Ta1": [0.12, -0.12], "Ta2": [0.11, -0.11], "Ta4": [0.18, -0.18]}, "with_spin_orbit": {"sizes_of_spin_moments_μB": {"Co": 1.26, "Ta": {"from": 0.0, "to": 0.17}}}, "without_it_on_the_same_k_points": {"sizes_of_spin_moments_μB": {"Co": 1.28, "Ta": {"from": 0.0, "to": 0.18}}}, "list_of_orders": [{"order": "the ground state's order (spins opposed in all of the Co–Co pairs at 3.43 Å, none at 5.45 Å and half at 7.90 Å)", "energy_meV_per_magnetic_atom": -54}, {"order": "spins opposed in all of the Co–Co pairs at 3.43 Å, all at 5.45 Å and half at 7.90 Å", "energy_meV_per_magnetic_atom": -47}, {"order": "spins opposed in none of the Co–Co pairs at 3.43 Å, all at 5.45 Å and half at 7.90 Å (0.6 μB on Co)", "energy_meV_per_magnetic_atom": -2.2}, {"order": "spins opposed in none of the Co–Co pairs at 3.43 Å, all at 5.45 Å and all at 7.90 Å (0.6 μB on Co)", "energy_meV_per_magnetic_atom": -1.3}, {"order": "parallel spins (0.7 μB on Co)", "energy_meV_per_magnetic_atom": 0}]}, "ground_state": {"method": "r²SCAN", "program": "dft", "energy_above_hull_meV_per_atom": 2}, "notes_on_the_results": {"notes": ["By their coarse meshes of k-points, the list's energies can be several meV off.", "Spins are opposed in all of the Co–Co pairs at 3.42 Å. The spins form (001) layers 1.7 Å apart, two up and two down.", "This is the lowest state found from 16 collinear starts. The list's distances and energies, per Co, are from rougher runs with fewer k-points, on the structure relaxed from parallel spins. With the two compared states relaxed and with the full k-points, this state lies 65 meV per Co below parallel spins. The list leaves out further states, from −0.5 up."]}}